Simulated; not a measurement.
{"formula": "Zr4AuC2Sb", "space_group": "P-6m2", "property": "Mössbauer parameters", "of": {"nucleus": "121Sb"}, "method": {"name": "r²SCAN", "program": "dft", "known_error": "In our tests its isomer shifts missed 16 measured ones by 0.5 mm/s on average, and its quadrupole couplings missed 83 measured ones of various elements, three of them Sb's, by 10% in the median."}, "notes": ["The parameters are for atoms at rest. Velocities are for the γ ray of 37.13 keV. The coupling is eQVzz, for the ground level's tabulated quadrupole moment Q of −543 mb (Stone, IAEA, INDC(NDS)-0833, 2021).", "The isomer shift is against InSb, from the density at the nucleus by a straight line that is fitted to the measured shifts of 16 sites. In our tests that line put InSb itself at +0.47 mm/s, and not at zero. How well it ranks similar crystals hasn't been tested.", "Spin–orbit coupling is left out, which can move the gradients at and beside Au and Sb. In our tests it moved some heavy elements' by next to nothing, and Bi's in Bi₂Se₃ by over half."], "values": {"sites": {"Sb": {"isomer_shift_mm_per_s": 0.09, "quadrupole_coupling_mm_per_s": 10.98, "Vzz_1e21_V_per_m2": -25.0, "asymmetry": 0, "Vzz_axis": "along c"}}}, "structure": {"cell": {"a": 3.388, "c": 14.075}, "sites": [["Zr", "2g", 0, 0, 0.3356], ["Zr", "2h", "1/3", "2/3", 0.1568], ["Au", "1a", 0, 0, 0], ["C", "2i", "2/3", "1/3", 0.2471], ["Sb", "1d", "1/3", "2/3", 0.5]], "relaxed_in": "r²SCAN", "starting_structure": "a calculated one from the Open Quantum Materials Database"}, "ground_state": {"method": "r²SCAN", "program": "dft", "energy_above_hull_meV_per_atom": 64, "magnetic_order": "none"}, "notes_on_the_results": {"notes": ["By Löwdin's projections, Sb's valence shell holds 1.60 s and 3.56 p electrons, of which the p orbital along the axis of Vzz holds 1.35 electrons, and the two across it 1.11 each on average. These counts move charge from anions to cations, so they compare only between sites with like neighbours, and to about 0.03 electron. In our tests such counts followed large changes of a gradient, but not always those of about 10%. In a few test crystals an s electron was worth about −19 mm/s of shift, and a p electron +1."]}, "run_times": {"this_property": ["r²SCAN single point with electric field gradients (8 atoms, 3,456 k-points): 9 s on 16 vCPUs (AMD EPYC).", "r²SCAN single point with electric field gradients (8 atoms, 1,805 k-points): 31 s on 4 vCPUs (Intel Xeon).", "r²SCAN single point (8 atoms, 900 k-points): 27 s on 4 vCPUs (AMD EPYC).", "Together these used 6.3 vCPU-minutes."]}}